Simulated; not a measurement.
{"material": "Lu on AlAs(001)", "family": "semiconductors under one contact", "design": {"semiconductor": "AlAs", "face": "(001)", "contact": "Lu"}, "name": "Lu on AlAs(001)", "semiconductor": "AlAs", "semiconductor_face": "(001)", "contact": "Lu", "contact_structure": "hcp", "contact_space_group": "P6_3/mmc", "spin": "none, so any magnetic order is left out", "terminating_element": null, "segregated_element": null, "method": "Periodic cells of alternating semiconductor and contact, each with two interfaces and its own orientation of the contact, which takes the strain. The learned potential PET-MAD chose each cell's endings and arrangement. Our DFT code then relaxed all but the semiconductor's middle in r²SCAN (PAW, 480 eV). A barrier joins r²SCAN's Fermi level to the bulk's HSE06 band edges through the electrostatic potential in that middle, with spin–orbit coupling in the valence edge. It and the interface energy are means of the cell's two interfaces. The interface energy is against the bulk semiconductor and the strained contact, whose strain energy is the learned potential's, at the chemical potentials given, which are in the middle of any range that is left free, and against the pure element for any added atoms. That with no reservoir has each cell at the potentials that favour it least, of those that the two crystals allow. A relaxation has settled once its forces are under 0.12 eV/Å and the next step promises under 0.03 eV, or once they are under 0.35 eV/Å and two steps have gained under 0.03 eV.", "check_against_measurements": {"summary": "The calculated electron barriers were compared with 84 published values, for cleanly laid metals and a few silicides on 16 semiconductors, and their difference between two semiconductors under one contact was 0.42 eV off (root mean square), or 0.38 eV without two partly finished cases. Diamond, SiC, GaN and ZnO were then set aside, as their barriers had been 0.6 to 1.2 eV off in separate checks of changing the contact, and on the other eleven it was 0.30 eV off, against 0.58 eV for predicting none, with barriers that were 0.16 eV too low on average, and nearly 0.4 eV on ZnS, ZnTe and CdTe. The difference between two contacts on one III–V crystal was worse than predicting none, and so was that between two nitrides or other such compounds on Si or Ge. On Ge, counting a later comparison, six of the seven contacts that were calculated under 0.35 eV measure 0.49 to 0.60. The ordered alloys, InAs, GaSb, AlSb, AlP, BP, BAs, BeTe, CdSe, the polar faces of CdS, compound contacts on any of these but Si and Ge, hole barriers, interface energies and the effect of changing the face are unchecked.", "properties": {"electron barrier": {"bar": "missed, with an error in a change of 0.42 eV, against a bar of 0.40 and 1.50 for predicting no change, once two partly finished cases are counted", "least_change_taken_as_resolved": "0.45 eV"}}, "failed": {"a barrier's change between two contacts on one III–V crystal": "an error in a change of 0.22 eV, against a bar of 0.40 and 0.17 for predicting no change", "a barrier's change between two nitrides or other such compounds on Si or Ge": "an error in a change of 0.36 eV, against a bar of 0.40 and 0.26 for predicting no change"}}, "known_limit": "Where our DFT code holds a lanthanide's 4f shell in the core, it uses pslibrary's PAW files with an added f projector. That projector was set by agreement with VASP, so a repeat in VASP isn't wholly independent.", "notes": ["arsenic's chemical potential is against its layers as r²SCAN relaxed them, which lie much further apart than in grey arsenic", "the 4f electrons of Lu are held in the core, as for a trivalent atom", "every interface is clean and at 0 K; the search lets the outer 3 to 4 Å of each crystal mix, which for a reactive metal can take up most or all of the contact, as that may be only 11 Å thick", "the search is short and can miss the lowest arrangement, and the barriers have no image lowering or band bending", "the k-mesh is shifted to leave out the zone's centre, so states at a band's very edge aren't sampled; a negative barrier means that the Fermi level lies in the band, and its size is rough", "VASP supplied the band edges' small steps from the k-mesh to the true extrema, and the spin–orbit shift"], "caution": "Some of these results are doubtful; see the notes after them.", "electron_barrier_eV": 0.33, "hole_barrier_eV": 1.66, "hse06_band_gap_eV": 1.99, "interface_energy_J_per_m2": -2.26, "interface_energy_with_no_reservoir_J_per_m2": -1.74, "values_are": "means over the cells", "cells_without_a_result": 0, "barrier_standard_error_eV": 0.14, "barrier_standard_error_is": "from the 0.14 eV by which such a contact's cells usually scatter", "chemical_potentials_against_the_elements_eV": {"Al": -0.63, "As": -0.63, "Lu": 0.0}, "cells": [{"contact_face": "(0001)", "contact_strains_percent": [-3.2, -6.9], "area_angstrom2": 48.3, "formula": "Al23As28Lu29", "electron_barrier_eV": 0.33, "hole_barrier_eV": 1.66, "interface_energy_J_per_m2": -2.26, "k_mesh": [6, 4, 1], "largest_force_eV_per_angstrom": 0.087, "relaxation_settled": true, "thickest_mixed_layer_angstrom": 5.8, "contact_atoms": 29, "contact_atoms_over_3.6_angstrom_from_the_semiconductors": 7, "structure_from_the_learned_potential": {"lattice_angstrom": [[4.014, 4.014, 0.0], [-8.028, 4.014, 0.0], [-0.503, -1.868, 38.909]], "species": ["Lu", "Lu", "Lu", "Lu", "Lu", "As", "As", "As", "Lu", "Lu", "Lu", "Al", "Lu", "Al", "As", "As", "As", "Al", "Al", "Al", "As", "As", "As", "Al", "Al", "Al", "As", "As", "As", "Al", "Al", "Al", "As", "As", "As", "Al", "Al", "Al", "As", "As", "As", "Al", "Al", "Al", "As", "As", "As", "Al", "Al", "Al", "As", "As", "As", "Al", "Al", "Lu", "Lu", "Lu", "Al", "Lu", "Lu", "As", "As", "As", "Lu", "Lu", "Lu", "Lu", "Lu", "As", "Lu", "Lu", "Lu", "Lu", "Lu", "Lu", "Lu", "Lu", "Lu", "Lu"], "cartesian_positions_angstrom": [[-3.605, 7.356, -14.867], [-1.107, 4.922, -14.654], [-1.976, 1.795, -14.572], [-4.375, 4.078, -14.586], [1.324, 2.425, -14.575], [-4.51, 6.092, -12.546], [-4.295, 2.169, -12.228], [-0.371, 2.178, -12.139], [1.638, 4.183, -11.628], [-6.419, 4.029, -11.665], [-2.42, 4.186, -11.542], [-4.883, 6.211, -10.017], [-0.032, 2.004, -9.4], [-2.489, 6.107, -9.332], [1.935, 4.099, -8.702], [-1.96, 3.877, -8.586], [-5.953, 4.274, -8.55], [-4.046, 7.888, -7.16], [-3.948, 4.03, -7.122], [0.01, 4.083, -7.06], [-4.005, 5.984, -5.667], [-0.001, 1.97, -5.753], [-4.021, 2.046, -5.681], [-2.007, 2.007, -4.257], [-2.007, 6.021, -4.257], [2.007, 2.007, -4.257], [-2.007, 4.014, -2.838], [-6.021, 4.014, -2.838], [2.007, 4.014, -2.838], [0.0, 0.0, -1.419], [0.0, 4.014, -1.419], [-4.014, 4.014, -1.419], [0.0, 2.007, 0.0], [-4.014, 2.007, 0.0], [-4.014, 6.021, 0.0], [-2.007, 6.021, 1.419], [2.007, 2.007, 1.419], [-2.007, 2.007, 1.419], [-6.021, 4.014, 2.838], [2.007, 4.014, 2.838], [-2.007, 4.014, 2.838], [0.0, 4.014, 4.257], [-4.014, 4.014, 4.257], [0.0, 0.0, 4.257], [-4.045, 2.019, 5.687], [-4.014, 6.013, 5.728], [0.022, 2.001, 5.679], [-2.012, 2.01, 7.02], [-6.034, 6.016, 7.134], [-2.005, 6.073, 7.146], [2.036, 4.073, 8.48], [-1.916, 3.965, 8.506], [-6.136, 4.063, 8.707], [-3.949, 4.054, 9.977], [0.072, 3.661, 10.037], [-5.219, 6.546, 10.601], [-2.175, 1.898, 10.706], [-1.867, 6.002, 10.704], [0.547, 0.864, 10.986], [-3.901, 3.982, 12.896], [0.039, 3.972, 12.916], [-6.207, 5.726, 13.359], [-1.901, 2.015, 13.537], [-1.868, 6.034, 13.562], [-4.25, 7.681, 13.609], [-5.628, 4.015, 15.842], [0.185, 2.295, 15.853], [0.795, 5.595, 15.916], [-2.282, 4.649, 15.912], [-4.58, 7.426, 16.422], [-4.114, 5.483, 18.594], [-0.837, 6.269, 18.689], [1.561, 3.804, 18.64], [-7.322, 4.612, 18.769], [-1.636, 3.046, 18.712], [-5.448, 4.043, 21.459], [-2.23, 4.871, 21.431], [0.199, 2.468, 21.542], [-4.683, 7.316, 21.443], [-3.043, 1.662, 21.483]]}, "structure_relaxed_in_r2scan": {"lattice_angstrom": [[4.014, 4.014, 0.0], [-8.028, 4.014, 0.0], [-0.57, -1.861, 38.934]], "species": ["Lu", "Lu", "Lu", "Lu", "Lu", "As", "As", "As", "Lu", "Lu", "Lu", "Al", "Lu", "Al", "As", "As", "As", "Al", "Al", "Al", "As", "As", "As", "Al", "Al", "Al", "As", "As", "As", "Al", "Al", "Al", "As", "As", "As", "Al", "Al", "Al", "As", "As", "As", "Al", "Al", "Al", "As", "As", "As", "Al", "Al", "Al", "As", "As", "As", "Al", "Al", "Lu", "Lu", "Lu", "Al", "Lu", "Lu", "As", "As", "As", "Lu", "Lu", "Lu", "Lu", "Lu", "As", "Lu", "Lu", "Lu", "Lu", "Lu", "Lu", "Lu", "Lu", "Lu", "Lu"], "cartesian_positions_angstrom": [[-3.58, 7.328, -14.816], [-1.045, 4.911, -14.644], [-1.92, 1.796, -14.536], [-4.336, 4.071, -14.542], [1.35, 2.379, -14.533], [-4.557, 6.078, -12.535], [-4.258, 2.172, -12.251], [-0.364, 2.228, -12.102], [1.658, 4.18, -11.588], [-6.439, 4.032, -11.601], [-2.403, 4.215, -11.54], [-4.846, 6.316, -9.952], [-0.036, 2.01, -9.333], [-2.44, 6.135, -9.336], [1.891, 4.171, -8.678], [-1.955, 3.896, -8.563], [-5.939, 4.31, -8.558], [-4.05, 7.784, -7.243], [-3.939, 4.035, -7.126], [0.006, 4.076, -7.016], [-4.011, 5.974, -5.637], [-0.003, 1.923, -5.756], [-4.026, 2.056, -5.658], [-2.007, 2.007, -4.257], [-2.007, 6.021, -4.257], [2.007, 2.007, -4.257], [-2.007, 4.014, -2.838], [-6.021, 4.014, -2.838], [2.007, 4.014, -2.838], [0.0, 0.0, -1.419], [0.0, 4.014, -1.419], [-4.014, 4.014, -1.419], [0.0, 2.007, 0.0], [-4.014, 2.007, 0.0], [-4.014, 6.021, 0.0], [-2.007, 6.021, 1.419], [2.007, 2.007, 1.419], [-2.007, 2.007, 1.419], [-6.021, 4.014, 2.838], [2.007, 4.014, 2.838], [-2.007, 4.014, 2.838], [0.0, 4.014, 4.257], [-4.014, 4.014, 4.257], [0.0, 0.0, 4.257], [-4.047, 2.017, 5.657], [-4.028, 6.01, 5.698], [0.021, 2.002, 5.664], [-2.022, 2.012, 7.0], [-6.029, 6.001, 7.132], [-2.015, 6.066, 7.11], [2.032, 4.076, 8.448], [-1.913, 3.974, 8.466], [-6.112, 4.028, 8.656], [-3.942, 4.077, 9.936], [0.075, 3.705, 10.032], [-5.217, 6.594, 10.592], [-2.129, 1.906, 10.725], [-1.854, 5.999, 10.733], [0.644, 0.809, 11.042], [-3.902, 4.041, 12.85], [0.03, 4.005, 12.9], [-6.255, 5.732, 13.4], [-1.92, 2.056, 13.563], [-1.853, 6.075, 13.571], [-4.311, 7.673, 13.61], [-5.625, 4.037, 15.829], [0.222, 2.305, 15.864], [0.815, 5.657, 15.943], [-2.187, 4.635, 15.883], [-4.628, 7.396, 16.414], [-4.13, 5.464, 18.587], [-0.819, 6.27, 18.706], [1.544, 3.762, 18.65], [-7.356, 4.576, 18.77], [-1.636, 3.054, 18.759], [-5.434, 4.053, 21.48], [-2.251, 4.884, 21.45], [0.221, 2.464, 21.591], [-4.659, 7.325, 21.489], [-3.049, 1.65, 21.492]]}}], "notes_on_the_results": {"notes": ["in cell 1 the two interfaces together are rich in the semiconductor's anions, as the search could choose among a face's endings and add atoms; a real contact with fewer to draw on could have another barrier", "in its cell the two crystals have mixed, so the interface isn't abrupt: the barrier there is that of the mixed layer found, and not of the contact's own crystal and face, and the interface energy includes the heat of that reaction, as far as this thin cell and short search let it go", "the search could add or remove atoms at the chemical potentials given, as if from a reservoir, and the interface energy includes what that gained; had the two crystals been their only source, with pure elements left over, the same cells would give −1.74 J/m², or less if those elements reacted in turn"]}, "run_times": ["structure search with the learned potential PET-MAD, 3 runs (80 to 154 atoms): 312 to 484 s each on 16 vCPUs (Intel Xeon).", "r²SCAN relaxation in our DFT code (80 atoms): 237 s on 16 vCPUs (AMD EPYC).", "r²SCAN single point in our DFT code (80 atoms): 377 s on 16 vCPUs (AMD EPYC)."]}